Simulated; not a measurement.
{"series": "Core levels of the products of the adsorption of the hydrides of Si, P, S and Cl on bare RuAl(110)", "what_changes": "the element", "about": "These values are gathered from the members' own records, and the series may have further members that aren't given here. A pair of members is compared in the methods that have both. The methods disagree on it if two put it in opposite orders, each by more than any stated margin, and it's otherwise too close to tell if one is within that margin. Signs are counted likewise. A percentage is null where the mean size is within the margin. Agreement between methods doesn't show that they're right.", "quantities": [{"quantity": "shift of the named atom's line from the free molecule's, in eV", "methods_and_checks": ["Plane-wave PAW DFT in VASP 6.6.1, as the difference of total energies with and without a core hole, corrected on a surface for the hole's periodic images. Each functional takes the same structure, which r²SCAN+rVV10 in our DFT code relaxed, mostly from a learned potential's proposal. Each element's binding energies are tied to one measured line, so the functionals' agreement on their size shows little, and it's their changes between members that test them. The runs have a frozen core, and on our test molecules r²SCAN's 2p shifts of Al, Si, P and S were on average 6 to 7% larger than all-electron PySCF's, by up to 0.6 eV, and some metals' were off by as large a share or more. A small shift whose initial- and final-state parts nearly cancel can be off by a larger one. A member with unlike atoms of an element gives the sort that its note names. Unless the quantity names an element, that atom can be of another element from one member to the next, as the one that binds comes first. Outside metals each face has its own zero, its vacuum level, so a change of binding energy between faces includes that of their potentials, and spectra wouldn't show it as it stands. Members can differ in their site and coverage, and their own records have the known errors."], "members": [{"member": "SiH4", "note": "2p3/2 of Si in SiH2, bonded to 2 H, and to 2 Ru of the surface; counted from free SiH4's Si bonded to 4 H; its sort is unchecked against measurements", "r²SCAN": -3.63, "RPBE": -3.7, "PBEsol": -3.44}, {"member": "PH3", "note": "2p3/2 of P in HP, bonded to H, and to 2 Ru of the surface; counted from free PH3's P bonded to 3 H; its sort is unchecked against measurements", "r²SCAN": -3.24, "RPBE": -3.36, "PBEsol": -3.07}, {"member": "H2S", "note": "2p3/2 of S, bonded to 2 Ru and Al of the surface; counted from free H2S's S bonded to 2 H; its sort is unchecked against measurements", "r²SCAN": -4.36, "RPBE": -4.41, "PBEsol": -4.09}, {"member": "HCl", "note": "2p3/2 of Cl, bonded to Al and 2 Ru of the surface; counted from free HCl's Cl bonded to H; its sort is unchecked against measurements", "r²SCAN": -3.85, "RPBE": -3.97, "PBEsol": -3.7}], "agreement": {"margin": 0.1, "all methods": {"on_each_member's_sign": {"agree": 4, "disagree": 0}, "on_each_pair's_order": {"agree": 6, "disagree": 0}}, "RPBE against r²SCAN": {"on_each_member's_sign": {"agree": 4, "disagree": 0}, "on_each_pair's_order": {"agree": 6, "disagree": 0}, "mean_difference": -0.09, "mean_absolute_difference_as_percent_of_the_mean_size": 2.4, "mean_absolute_difference_in_changes_between_members_as_percent_of_their_mean_size": 7.3}, "PBEsol against r²SCAN": {"on_each_member's_sign": {"agree": 4, "disagree": 0}, "on_each_pair's_order": {"agree": 6, "disagree": 0}, "mean_difference": 0.195, "mean_absolute_difference_as_percent_of_the_mean_size": 5.2, "mean_absolute_difference_in_changes_between_members_as_percent_of_their_mean_size": 10.6}}}, {"quantity": "shift from the substrate's own line, of a surface atom that the species has changed, in eV", "methods_and_checks": ["Plane-wave PAW DFT in VASP 6.6.1, as the difference of total energies with and without a core hole, corrected on a surface for the hole's periodic images. Each functional takes the same structure, which r²SCAN+rVV10 in our DFT code relaxed, mostly from a learned potential's proposal. Each element's binding energies are tied to one measured line, so the functionals' agreement on their size shows little, and it's their changes between members that test them. The runs have a frozen core, and on our test molecules r²SCAN's 2p shifts of Al, Si, P and S were on average 6 to 7% larger than all-electron PySCF's, by up to 0.6 eV, and some metals' were off by as large a share or more. A small shift whose initial- and final-state parts nearly cancel can be off by a larger one. A member with unlike atoms of an element gives the sort that its note names. Unless the quantity names an element, that atom can be of another element from one member to the next, as the one that binds comes first. Outside metals each face has its own zero, its vacuum level, so a change of binding energy between faces includes that of their potentials, and spectra wouldn't show it as it stands. Members can differ in their site and coverage, and their own records have the known errors."], "members": [{"member": "SiH4", "note": "3d5/2 of surface Ru bonded to H, 6 Al and 4 Ru, and to Si of the species; its sort is unchecked against measurements", "r²SCAN": 0.27, "RPBE": 0.25, "PBEsol": 0.22}, {"member": "PH3", "note": "3d5/2 of surface Ru bonded to H, 6 Al and 4 Ru, and to P of the species; its sort is unchecked against measurements", "r²SCAN": 0.56, "RPBE": 0.52, "PBEsol": 0.49}, {"member": "H2S", "note": "3d5/2 of surface Ru bonded to H, 6 Al and 4 Ru, and to S of the species; its sort is unchecked against measurements", "r²SCAN": 0.46, "RPBE": 0.43, "PBEsol": 0.42}, {"member": "HCl", "note": "3d5/2 of surface Ru bonded to 6 Al and 4 Ru, and to Cl of the species; its sort is unchecked against measurements", "r²SCAN": 0.0, "RPBE": -0.01, "PBEsol": 0.01}], "agreement": {"margin": 0.1, "all methods": {"on_each_member's_sign": {"agree": 3, "disagree": 0, "too_close_to_tell": 1}, "on_each_pair's_order": {"agree": 5, "disagree": 0, "too_close_to_tell": 1}}, "RPBE against r²SCAN": {"on_each_member's_sign": {"agree": 3, "disagree": 0, "too_close_to_tell": 1}, "on_each_pair's_order": {"agree": 5, "disagree": 0, "too_close_to_tell": 1}, "mean_difference": -0.025, "mean_absolute_difference_as_percent_of_the_mean_size": 7.8, "mean_absolute_difference_in_changes_between_members_as_percent_of_their_mean_size": 5.3}, "PBEsol against r²SCAN": {"on_each_member's_sign": {"agree": 3, "disagree": 0, "too_close_to_tell": 1}, "on_each_pair's_order": {"agree": 5, "disagree": 0, "too_close_to_tell": 1}, "mean_difference": -0.0375, "mean_absolute_difference_as_percent_of_the_mean_size": 13.2, "mean_absolute_difference_in_changes_between_members_as_percent_of_their_mean_size": 13.4}}}]}